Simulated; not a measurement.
{"title": "The residual resistivity of Ir (fcc) with F on sites of Ir, 2.9 for each 100 of all its sites", "composition, at.%": {"Ir": 97.1, "F": 2.9}, "the perfect crystal": "Ir (fcc), Fm-3m (225)", "series": ["The residual resistivity of Ir (fcc) with F on sites of Ir", "The residual resistivity of Ir (fcc) with defects, about 3 for each 100 of all the crystal's sites", "The residual resistivity of metals with F on sites of the host, about 3 for each 100 of all the crystal's sites"], "method": "The Kubo–Greenwood formula, summed by our own script on the levels and velocities of plane-wave PAW DFT in VASP 6.6.1, in r²SCAN, PBEsol and LDA, all on structures that PBEsol relaxed at 520 eV on 2×2×2 k-points. Each method has one self-consistent run on each cell, on 8 other inequivalent k-points, at 400 eV, with a Gaussian smearing of 0.1 eV and the PBE PAW datasets F and Ir. The runs have no spin, and no moments were tried. A periodic cell conducts perfectly by itself, so each one's conductivity, as a mean over directions, was summed with an added scattering rate η of 0.1 to 0.5 eV (a Lorentzian's half width), and fitted to 1/(ρ + aη) + cη. The result is the cells' mean ρ, and the extrapolation is our own. The atoms are at rest, so it leaves out phonons, as well as grain boundaries, surfaces, spin–orbit coupling and localisation beyond the cell.", "structures found by": "Three supercells of different shapes each had 208 Ir sites. In each, 6 random Ir atoms were replaced by F. Each cell was shaken and relaxed on the learned potential PET-MAD, and PBEsol then relaxed its atoms and its cell. The disorder is frozen in, and wasn't annealed. We didn't calculate whether the crystal would hold so much, or would hold it in this form, so a real film may instead have other defects, clusters or a second phase.", "our tests": "We compared about 680 of our results with about 3 defects for each 100 sites, in PBEsol, with the dilute limit by another method and program, which they needn't match exactly. In hosts with ample carriers, about 530 defects with no spin gave a median of 0.99 times that limit, with four fifths between 0.78 and 1.22 times, and all between 0.3 and 2.5. Another 70 weak scatterers, whose limit is under 5 µΩ·cm, gave 0.8 to 2.3 times, and 34 that were run with spin 0.2 to 1.9. In semimetals and other hosts with few carriers, 46 gave 0.1 to 3.3 times. That leaves out the cases that we call unresolved and ten whose guests lay in another place, and no larger amount was compared. The functionals share these errors, so their spread is no bound on them.", "lab check": "This method narrowly passed its lab check on crystals. r²SCAN (or PBEsol, for three with moments) was off by a factor of 1.32 on average, where our limit for passing is 1.35, against the measured residual resistivities of 21 crystals with 2 to 26% of vacancies or solutes. It gave 0.6 to 1.3 times the measured value, but 3.5 times for one nitride whose perfect crystal is unstable. It put in the right order all ten pairs that differ only in amount, and whose measured values differ by over 20%. None had interstitials or exchanged atoms, and none was of NiAl, TiN, Ru, Mo, Rh or Ir.", "doubts": ["Some of these results are doubtful; see the notes after them."], "results": {"r²SCAN": {"the residual resistivity, in µΩ·cm": 14.5, "the same from each cell alone, µΩ·cm": [13.3, 14.5, 15.7], "the same from η of 0.2 to 0.6 eV, µΩ·cm": 15.1, "the same for the perfect crystal, which should give zero, µΩ·cm": 0.1, "states at the Fermi level, per eV and atom": 0.86, "the perfect crystal's states there": 0.81}, "PBEsol": {"the residual resistivity, in µΩ·cm": 14.4, "the same from each cell alone, µΩ·cm": [13.2, 14.4, 15.6], "the same from η of 0.2 to 0.6 eV, µΩ·cm": 15.0, "the same for the perfect crystal, which should give zero, µΩ·cm": 0.1, "states at the Fermi level, per eV and atom": 0.9, "the perfect crystal's states there": 0.84}, "LDA": {"the residual resistivity, in µΩ·cm": 14.3, "the same from each cell alone, µΩ·cm": [13.1, 14.3, 15.5], "the same from η of 0.2 to 0.6 eV, µΩ·cm": 14.9, "the same for the perfect crystal, which should give zero, µΩ·cm": 0.1, "states at the Fermi level, per eV and atom": 0.9, "the perfect crystal's states there": 0.84}}, "the methods' range, as % of their mean": 1, "the resistivity over the number of defects for each 100 of all the sites, µΩ·cm": {"r²SCAN": 5.0, "PBEsol": 5.0, "LDA": 5.0}, "each element's rough share of the states at the Fermi level within the atoms' spheres, in r²SCAN, %": {"Ir": 99, "F": 1}, "the relaxed cells, in PBEsol": {"density, g/cm³": 22.1, "the perfect crystal's density, g/cm³": 22.6, "swelling over the perfect crystal with as many sites, % by volume (unsure by 0.5 points or more)": -0.3, "the largest principal strain of any cell against the perfect crystal, at equal volumes, % (unsure by up to 2 points)": 0.1, "rms move of the atoms from their sites, Å": 0.1, "shortest and typical distance from an atom of the first element to the nearest of the second, Å": {"F–F": [2.17, 4.24], "F–Ir": [2.07, 2.3], "Ir–Ir": [2.58, 2.69]}}, "the first cell": {"vectors, Å": [[3.834, -9.583, 9.585], [3.824, -7.657, -11.488], [13.406, 5.749, 0.004]], "atoms, Å": [["F", 15.22, -0.36, -4.16], ["F", 11.81, -7.35, 7.42], ["F", 3.22, -1.55, -1.52], ["F", 11.66, 2.24, 2.34], ["F", 4.58, -0.34, -0.35], ["F", 3.32, -1.27, 1.24], ["Ir", 17.33, -3.79, -9.6], ["Ir", 17.27, -5.77, -7.62], ["Ir", 17.24, -7.67, -5.72], ["Ir", 15.32, -11.51, -3.82], ["Ir", 17.24, -9.58, -3.81], ["Ir", 19.15, -7.67, -3.81], ["Ir", 15.31, -13.4, -1.88], ["Ir", 17.23, -11.5, -1.89], ["Ir", 19.16, -9.58, -1.9], ["Ir", 11.51, -5.75, -9.59], ["Ir", 13.38, -3.82, -9.57], ["Ir", 15.33, -1.94, -9.58], ["Ir", 9.54, -9.58, -7.67], ["Ir", 11.49, -7.66, -7.65], ["Ir", 13.38, -5.75, -7.63], ["Ir", 15.32, -3.79, -7.61], ["Ir", 9.56, -11.49, -5.75], ["Ir", 11.48, -9.57, -5.74], ["Ir", 13.39, -7.66, -5.74], ["Ir", 15.32, -5.76, -5.75], ["Ir", 17.24, -3.83, -5.73], ["Ir", 9.58, -13.41, -3.82], ["Ir", 11.48, -11.5, -3.82], ["Ir", 13.39, -9.58, -3.82], ["Ir", 15.32, -7.67, -3.81], ["Ir", 17.23, -5.75, -3.81], ["Ir", 9.61, -15.34, -1.91], ["Ir", 11.49, -13.44, -1.9], ["Ir", 13.4, -11.49, -1.9], ["Ir", 15.32, -9.58, -1.9], ["Ir", 17.24, -7.67, -1.9], ["Ir", 15.32, -11.5, 0.02], ["Ir", 17.24, -9.58, 0.02], ["Ir", 19.15, -7.67, 0.02], ["Ir", 5.74, -7.6, -9.5], ["Ir", 7.67, -5.76, -9.57], ["Ir", 9.57, -3.83, -9.56], ["Ir", 5.76, -9.58, -7.64], ["Ir", 7.68, -7.65, -7.65], ["Ir", 9.58, -5.74, -7.65], ["Ir", 11.49, -3.82, -7.65], ["Ir", 13.4, -1.91, -7.66], ["Ir", 15.32, 0.01, -7.63], ["Ir", 5.73, -11.5, -5.75], ["Ir", 7.66, -9.58, -5.76], ["Ir", 9.57, -7.66, -5.73], ["Ir", 11.49, -5.75, -5.73], ["Ir", 13.39, -3.84, -5.72], ["Ir", 15.32, -1.96, -5.78], ["Ir", 7.64, -11.49, -3.83], ["Ir", 9.58, -9.59, -3.82], ["Ir", 11.48, -7.66, -3.81], ["Ir", 13.4, -5.75, -3.81], ["Ir", 15.33, -3.81, -3.82], ["Ir", 7.67, -13.41, -1.91], ["Ir", 9.57, -11.5, -1.9], ["Ir", 11.48, -9.58, -1.9], ["Ir", 13.4, -7.67, -1.9], ["Ir", 15.32, -5.75, -1.9], ["Ir", 17.24, -3.84, -1.9], ["Ir", 7.68, -15.34, 0.01], ["Ir", 9.59, -13.42, 0.01], ["Ir", 11.49, -11.5, 0.01], ["Ir", 13.42, -9.59, 0.02], ["Ir", 15.32, -7.66, 0.01], ["Ir", 17.23, -5.75, 0.01], ["Ir", 13.39, -11.49, 1.94], ["Ir", 15.33, -9.59, 1.92], ["Ir", 17.23, -7.66, 1.93], ["Ir", 3.83, -7.65, -7.65], ["Ir", 5.76, -5.73, -7.65], ["Ir", 7.66, -3.82, -7.64], ["Ir", 5.75, -7.66, -5.74], ["Ir", 7.65, -5.74, -5.72], ["Ir", 9.57, -3.83, -5.73], ["Ir", 11.48, -1.92, -5.73], ["Ir", 13.37, 0.02, -5.77], ["Ir", 5.74, -9.58, -3.82], ["Ir", 7.65, -7.66, -3.82], ["Ir", 9.59, -5.74, -3.82], ["Ir", 11.49, -3.81, -3.8], ["Ir", 13.37, -1.94, -3.8], ["Ir", 5.76, -11.51, -1.9], ["Ir", 7.66, -9.59, -1.9], ["Ir", 9.56, -7.66, -1.9], ["Ir", 11.48, -5.75, -1.9], ["Ir", 13.4, -3.83, -1.9], ["Ir", 15.32, -1.93, -1.89], ["Ir", 7.67, -11.5, 0.01], ["Ir", 9.58, -9.58, 0.01], ["Ir", 11.49, -7.67, 0.01], ["Ir", 13.4, -5.75, 0.01], ["Ir", 15.32, -3.84, 0.01], ["Ir", 7.66, -13.41, 1.93], ["Ir", 9.57, -11.5, 1.94], ["Ir", 11.49, -9.58, 1.93], ["Ir", 13.4, -7.67, 1.93], ["Ir", 15.33, -5.75, 1.93], ["Ir", 17.23, -3.82, 1.93], ["Ir", 13.41, -9.59, 3.84], ["Ir", 15.3, -7.67, 3.86], ["Ir", 17.23, -5.75, 3.84], ["Ir", 3.85, -5.73, -5.75], ["Ir", 5.73, -3.82, -5.73], ["Ir", 7.65, -1.92, -5.74], ["Ir", 3.85, -7.67, -3.8], ["Ir", 5.71, -5.73, -3.82], ["Ir", 7.64, -3.84, -3.82], ["Ir", 9.55, -1.91, -3.81], ["Ir", 11.51, -0.01, -3.82], ["Ir", 13.4, 1.9, -3.83], ["Ir", 5.75, -7.67, -1.9], ["Ir", 7.65, -5.75, -1.9], ["Ir", 9.56, -3.84, -1.9], ["Ir", 11.48, -1.91, -1.89], ["Ir", 13.41, -0.02, -1.91], ["Ir", 5.74, -9.59, 0.02], ["Ir", 7.66, -7.68, 0.01], ["Ir", 9.58, -5.75, 0.01], ["Ir", 11.48, -3.84, 0.01], ["Ir", 13.4, -1.93, 0.02], ["Ir", 15.31, -0.01, -0.01], ["Ir", 5.75, -11.51, 1.93], ["Ir", 7.66, -9.59, 1.93], ["Ir", 9.57, -7.66, 1.93], ["Ir", 11.49, -5.75, 1.93], ["Ir", 13.4, -3.84, 1.93], ["Ir", 15.32, -1.92, 1.93], ["Ir", 7.66, -11.5, 3.87], ["Ir", 9.57, -9.58, 3.84], ["Ir", 11.49, -7.67, 3.86], ["Ir", 13.41, -5.75, 3.84], ["Ir", 15.33, -3.84, 3.85], ["Ir", 13.44, -7.69, 5.73], ["Ir", 15.33, -5.76, 5.77], ["Ir", 17.23, -3.84, 5.75], ["Ir", 19.15, -7.66, 3.84], ["Ir", 3.78, -3.83, -3.79], ["Ir", 5.69, -1.92, -3.78], ["Ir", 7.63, -0.02, -3.82], ["Ir", 3.82, -5.74, -1.92], ["Ir", 5.71, -3.81, -1.9], ["Ir", 7.63, -1.88, -1.91], ["Ir", 9.57, -0.01, -1.89], ["Ir", 11.46, 1.9, -1.88], ["Ir", 13.44, 3.81, -1.9], ["Ir", 3.83, -7.67, 0.01], ["Ir", 5.74, -5.76, 0.01], ["Ir", 7.64, -3.83, 0.01], ["Ir", 9.56, -1.91, 0.01], ["Ir", 11.49, 0.02, 0.03], ["Ir", 13.38, 1.88, 0.0], ["Ir", 5.75, -7.67, 1.93], ["Ir", 7.65, -5.76, 1.92], ["Ir", 9.57, -3.83, 1.92], ["Ir", 11.49, -1.9, 1.93], ["Ir", 13.4, -0.02, 1.92], ["Ir", 5.74, -9.58, 3.84], ["Ir", 7.66, -7.66, 3.84], ["Ir", 9.57, -5.75, 3.83], ["Ir", 11.49, -3.84, 3.85], ["Ir", 13.41, -1.93, 3.85], ["Ir", 15.32, -0.01, 3.84], ["Ir", 5.73, -11.53, 5.72], ["Ir", 7.67, -9.57, 5.75], ["Ir", 9.57, -7.66, 5.74], ["Ir", 11.47, -5.72, 5.72], ["Ir", 13.42, -3.85, 5.76], ["Ir", 15.33, -1.93, 5.77], ["Ir", 13.43, -5.73, 7.7], ["Ir", 15.32, -3.87, 7.69], ["Ir", 1.9, -3.93, -1.97], ["Ir", 5.84, 0.13, -1.98], ["Ir", 3.85, -3.89, 0.02], ["Ir", 5.81, -1.99, 0.06], ["Ir", 7.64, 0.03, -0.01], ["Ir", 9.63, 1.92, 0.07], ["Ir", 11.52, 3.82, 0.01], ["Ir", 3.83, -5.74, 1.93], ["Ir", 5.72, -3.8, 1.92], ["Ir", 7.65, -1.91, 1.94], ["Ir", 9.6, 0.01, 1.92], ["Ir", 3.82, -7.66, 3.84], ["Ir", 5.73, -5.74, 3.84], ["Ir", 7.65, -3.84, 3.84], ["Ir", 9.57, -1.92, 3.84], ["Ir", 11.48, -0.03, 3.86], ["Ir", 5.75, -7.66, 5.75], ["Ir", 7.66, -5.74, 5.74], ["Ir", 9.57, -3.83, 5.76], ["Ir", 11.49, -1.92, 5.76], ["Ir", 5.73, -9.53, 7.61], ["Ir", 7.69, -7.66, 7.65], ["Ir", 9.57, -5.74, 7.67], ["Ir", 1.89, -2.11, -0.04], ["Ir", 5.8, 1.95, -0.02], ["Ir", 1.89, -3.87, 1.93], ["Ir", 5.79, 0.02, 1.97], ["Ir", 3.82, -3.81, 3.8], ["Ir", 3.83, -5.75, 5.75], ["Ir", 3.86, -7.68, 7.66], ["Ir", 0.04, 0.01, 0.0]]}, "notes_on_the_results": {"doubts": ["In the relaxation up to 3 of a cell's atoms on sites moved by over 0.6 Å, so many of its defects may have changed their form, and the name says only how they began.", "A relaxation stopped early, with forces of up to 0.22 eV/Å and pressures of up to 0.1 GPa."]}, "run_times": ["relaxations with the learned potential PET-MAD, and not DFT, 4 runs (208 atoms): 32 to 100 s each on 4 vCPUs (AMD EPYC).", "PBEsol relaxation, in VASP, 8 runs (208 atoms): 2,159 to 15,795 s each on 32 vCPUs (AMD EPYC, Intel Xeon).", "r²SCAN single point with optical matrix elements, in VASP, 6 runs (208 atoms): 3,847 to 9,319 s each on 32 vCPUs (AMD EPYC, Intel Xeon).", "PBEsol single point with optical matrix elements, in VASP, 6 runs (208 atoms): 3,660 to 6,572 s each on 32 vCPUs (AMD EPYC).", "LDA single point with optical matrix elements, in VASP, 6 runs (208 atoms): 3,058 to 8,688 s each on 32 vCPUs (AMD EPYC, Intel Xeon)."]}